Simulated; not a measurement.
{"formula": "SrMg3Au2", "space_group": "P6/mmm", "property": "electric field gradients and quadrupole couplings", "method": {"name": "r²SCAN", "program": "dft", "known_error": "These runs use's own PAW data, which differ from the ground state's."}, "notes": ["The gradients are for atoms at rest. Vzz is the tensor's principal value of largest size. A coupling is the size of eQVzz/h, for the isotope's tabulated quadrupole moment Q (Stone, IAEA, INDC(NDS)-0833, 2021). A site's number counts its element's sites in the structure's order.", "Spin–orbit coupling is left out, which can move the gradients at and beside Au. In our tests it moved some heavy elements' by next to nothing, and Bi's in Bi₂Se₃ by over half."], "caution": "Some of these results are doubtful; see the notes after them.", "structure": {"cell": {"a": 10.429, "c": 4.427}, "sites": [["Sr", "1a", 0, 0, 0], ["Sr", "2d", "1/3", "2/3", 0.5], ["Mg", "3f", 0.5, 0, 0], ["Mg", "6k", 0.2956, 0, 0.5], ["Au", "6l", 0.1908, 0.3816, 0]], "relaxed_in": "r²SCAN", "starting_structure": "a calculated one from the Alexandria database"}, "values": {"sites": {"Sr1": {"Vzz_1e21_V_per_m2": 4.66, "asymmetry": 0.0, "isotope": "87Sr", "quadrupole_coupling_size_MHz": 34.4, "highest_NQR_line_MHz": 5.73}, "Sr2": {"Vzz_1e21_V_per_m2": -0.67, "asymmetry": 0.0, "isotope": "87Sr", "quadrupole_coupling_size_MHz": 4.93, "highest_NQR_line_MHz": 0.822}, "Mg1": {"Vzz_1e21_V_per_m2": 1.47, "asymmetry": 0.79, "isotope": "25Mg", "quadrupole_coupling_size_MHz": 7.08, "highest_NQR_line_MHz": 1.94}, "Mg2": {"Vzz_1e21_V_per_m2": 1.6, "asymmetry": 0.03, "isotope": "25Mg", "quadrupole_coupling_size_MHz": 7.71, "highest_NQR_line_MHz": 2.31}, "Au": {"Vzz_1e21_V_per_m2": 12.6, "asymmetry": 0.04, "Vzz_axis": "at right angles to c", "isotope": "197Au", "quadrupole_coupling_size_MHz": 166, "highest_NQR_line_MHz": 83.2}}}, "ground_state": {"method": "r²SCAN", "program": "dft", "energy_above_hull_meV_per_atom": 17, "magnetic_order": "none"}, "notes_on_the_results": {"notes": ["At Au, a coarser mesh of k-points changes the gradient by 9%.", "Among the atoms of Au, Vzz lies along 3 different directions.", "By Löwdin's projections in the DFT code, Au's d orbitals hold 9.80 electrons, and dxy + dx²−y² − (dxz + dyz)/2 − dz² is 0.00, with z along the axis of Vzz. These counts move charge from anions to cations, so they compare only between sites with like neighbours, and to about 0.03 electron. A positive imbalance makes Vzz more positive, but uneven p orbitals, which aren't counted, often outweigh it.", "The gradient at Au is less sure than the known error says. Those of linear gold(I) were 11 to 38% too small, and those of square-planar gold(III) up to 1.9 mm/s off, most of all where the measured one is near zero.", "At Sr1, Sr2, Mg1 and Mg2, a coarser mesh of k-points may change the gradient by up to a quarter, or by 0.04 × 10²¹ V/m² where it is small."]}, "run_times": {"this_property": ["r²SCAN single point with electric field gradients (18 atoms, 540 k-points): 2.0 min on 4 vCPUs (Intel Xeon).", "r²SCAN single point with electric field gradients on a coarser k-mesh as a check (18 atoms, 275 k-points): 49 s on 4 vCPUs (Intel Xeon).", "r²SCAN single point (18 atoms, 300 k-points): 19 s on 16 vCPUs (AMD EPYC).", "Together these used 16 vCPU-minutes."]}}